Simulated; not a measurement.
{"formula": "Pr2O3", "space_group": "P-3m1", "property": "relaxed structure and ground state", "method": {"name": "PBEsol", "program": "our DFT code", "in_general": "The crystal is relaxed with density functional theory in our DFT code, a plane-wave PAW code, using PBEsol, a GGA functional, with spin. DFT starts from a learned potential's guess (PET-MAD or PET-OMat) where that lies near the starting structure, and from the starting structure too where the guess goes far. A few collinear magnetic orders are tried wherever a moment survives, and the relaxation keeps the starting symmetry unless such an order lowers it. All this is at 0 K, for perfectly ordered crystals, without zero-point energy, spin–orbit coupling, a Hubbard U or long-range dispersion forces.", "caveats": ["Holding 4f in the core can leave false steps in formation energy against La and Lu, which keep it in the valence. We haven't measured them in PBEsol. A frozen 4f shell overstates the lanthanides' contraction. In our r²SCAN tests against measured cells, insulators' volumes were typically 2% too large with Pr or Nd and 1 to 2% too small with Dy to Tm, against 0.5% too large with Y, La or Lu.", "A structure of 1926 has it in P321. This is the accepted one, in P-3m1.", "Our PAW files hold the 4f electrons of Pr in the core, as those of a trivalent ion, so its 4f moments and levels are left out unless a method treats that shell by name."]}, "notes": ["Pr is calculated as trivalent, with its 4f electrons held in the core, so their moment and levels are left out. Its PAW file is pslibrary's, regenerated by Quantum ESPRESSO 7.5's atomic code with an added f projector that was set by agreement with VASP.", "Holding 4f in the core can leave false steps in formation energy against La and Lu, which keep it in the valence. We haven't measured them in PBEsol. A frozen 4f shell overstates the lanthanides' contraction. In our r²SCAN tests against measured cells, insulators' volumes were typically 2% too large with Pr or Nd and 1 to 2% too small with Dy to Tm, against 0.5% too large with Y, La or Lu."], "structure": {"cell": {"a": 3.872, "c": 6.021}, "sites": [["Pr", "2d", "1/3", "2/3", 0.247], ["O", "1a", 0, 0, 0], ["O", "2d", "1/3", "2/3", 0.6453]], "relaxed_in": "PBEsol", "starting_structure": "a calculated one from the Materials Project", "before_relaxation": {"space_group": "P-3m1", "cell": {"a": 3.889, "c": 6.059}, "sites": [["Pr", "2d", "1/3", "2/3", 0.2472], ["O", "1a", 0, 0, 0], ["O", "2d", "1/3", "2/3", 0.6455]]}}, "values": {"volume_Å3_per_atom": 15.63, "density_g_per_cm3": 7.01, "formation_energy_eV_per_atom": -3.308, "band_gap_eV": 3.7, "least_direct_gap_eV": 3.99, "magnetic_order_without_4f_moments": "none"}, "notes_on_the_results": {"notes": ["Relaxed Pr₂O₃: space group P-3m1, 5 atoms in the primitive cell, 15.63 Å³ per atom, 7.01 g/cm³", "Neighbours: Pr has 7 O (3 at 2.33, 1 at 2.40 and 3 at 2.68 Å). O1 has 6 Pr at 2.68 Å. O2 has 4 Pr (3 at 2.33 and 1 at 2.40 Å). The shortest Pr–Pr distance is 3.72 Å.", "Formation energy: −3.308 eV per atom, from double hcp Pr (space group P6_3/mmc) and O₂ molecules.", "Magnetism: no moments survive from a start with parallel spins. Pr's 4f moment is left out, since its 4f electrons are held in the core.", "Band gap (PBEsol): 3.70 eV, indirect, from Γ to K. The least direct gap is 3.99 eV, at K."]}, "run_times": {"this_calculation": ["Our DFT code, PBEsol single point, 2 runs (5 atoms): 4 s (576 k-points) and 7 s (144 k-points, spin-polarised) on 4 vCPUs.", "Our DFT code, PBEsol relaxation (5 atoms, 144 k-points, 6 steps): 12 s on 4 vCPUs (Intel Xeon).", "Our DFT code, PBEsol single point with band energies, 2 runs (5 atoms, 144 k-points): 1 s (bands at 8 k-points) and 5 s (bands at 100 k-points) on 4 vCPUs.", "Together these used 1.9 vCPU-minutes."]}}